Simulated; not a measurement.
{"reaction": "AlMe2Cl + NH3 → AlMe2(NH2) + HCl", "what": "Exchange of Cl in chlorodimethylaluminium (DMAC) with NH3, in the gas", "ligands": {"Me": "methyl", "NH2": "amido"}, "about": "Each species is calculated as one uncharged molecule in vacuum, in its lowest form found, whatever its form in a real solid, liquid or vapour. Molecules are chosen to fill series, and some have never been made.", "series": ["Exchange of Cl in MMe2Cl with NH3, in the gas", "Exchange of X in AlMe2X with NH3, in the gas", "Exchange of Cl in AlClZ2 with NH3, in the gas", "Exchange of Cl in AlMe2Cl with a co-reactant, in the gas"], "method": {"program": "The DFT code, in Gaussian basis sets, with all electrons and scalar relativity (X2C).", "structures": "Shapes, conformers and spins were searched with the learned potential OrbMol-v2. The lowest few of each spin were then relaxed in PBE0-D3(BJ), which also gave the harmonic vibrations. That used x2c-TZVPPall on C and H, and the energies' basis on other atoms.", "energies": "Single points on those structures, each with a search for lower electronic states, in x2c-TZVPPall (quadruple zeta from K on) with added diffuse functions, and with no counterpoise correction. Open shells are unrestricted, and so is a singlet where that lowers it. Each species has the spin that is lowest in ωB97M-V, which is the main method. ωB97M(2) is a double hybrid.", "CCSD(T)": "On restricted Hartree–Fock orbitals, in x2c-TZVPPall, plus MP2's change on going to x2c-QZVPPall with added diffuse functions. Hf to Hg instead have cc-pwCVTZ-PP and cc-pwCVQZ-PP, with core potentials. The valence is correlated, with any shells just under it, and the rest is frozen. It isn't extrapolated to a complete basis.", "thermal_terms": "An ideal gas at 1 bar, of rigid rotors with PBE0-D3(BJ)'s unscaled harmonic vibrations. The entropy of modes under about 100 cm⁻¹ is damped by Grimme's formula. Only one conformer counts, so entropies and free energies of floppy molecules are rough. All the methods share these terms, and the spin–orbit shift.", "charges_and_bond_orders": "Intrinsic charges and spin populations come from the DFT code's own form of intrinsic atomic orbitals, and bond orders are Wiberg–Mayer indices in similar orbitals.", "spin_orbit_coupling": "Only degenerate radicals' first-order lowering is counted, from their PBE0 orbitals, or for a free atom from the DFT code's built-in PBE atom."}, "check_against_measurements": "This reaction counts as unchecked, as the check had too few cases like it. On 30 measured exchange enthalpies (nearly all the mean, per ligand, of replacing all of a centre's halides, methyls or hydrides with HF or water), ωB97M-V is off by a mean of 5 kJ/mol (11%), and passes the marks that were set beforehand.", "check_of_the_search": "Of 139 random reactions that were searched again, with 2.5 times the effort and other random starts, 0 of 263 species and 2 of 32 saddles came out over 4 kJ/mol lower. The largest fall in a barrier was 41 kJ/mol (13%). The reaction enthalpies moved by a mean of 0.1 kJ/mol (0.04%). That leaves out 1 whose repeat hadn't ended.", "products_less_reactants": {"enthalpy_at_298_K_kJ_per_mol": {"ωB97M-V": 71.6, "PBE0-D3(BJ)": 74.7, "r²SCAN-D4": 73.4, "ωB97M(2)": 71.0, "CCSD(T)": 69.6}, "agreement": "The 5 values agree on its sign. They span 5 kJ/mol, or 7% of ωB97M-V's.", "its_parts_kJ_per_mol": {"ωB97M-V electronic energy": 80.5, "spin–orbit shift": 0.0, "PBE0-D3(BJ) zero-point energy": -8.7, "heating to 298 K": -0.3}, "PBE0-D3(BJ)_entropy_at_298_K_J_per_mol_K": -12, "ωB97M-V_Gibbs_energy_at_1_bar_kJ_per_mol": {"298 K": 75, "500 K": 77, "700 K": 77}, "D3(BJ)_dispersion's_part_of_PBE0's_value_kJ_per_mol": 0.3}, "barrier": {"path": "One step, in the reactant's spin, in which one molecule of the co-reactant binds to the centre, and passes a hydrogen to the leaving ligand's donor atom. No other mechanism was searched, and one may be faster. Any complex of the two reactants isn't calculated here. Where a Lewis acid meets a base such as NH3 or H2O, the barrier from their complex can be higher by 100 kJ/mol or more.", "no_result": "In 48 tries the learned potential OrbMol-v2 found no saddle point that joins these reactants and products. That doesn't show that there is none."}, "species": [{"species": "AlMe2Cl", "name": "chlorodimethylaluminium (DMAC)", "formula": "C2H6AlCl", "spin": "singlet", "starts_relaxed": {"by the learned potential": 16, "by DFT, until clearly higher": 1}, "in_PBE0-D3(BJ)": {"bonds_to_the_centre": [{"ligand": "Me", "count": 2, "distances_Å": {"Al–C": 1.941}, "bond_order": 0.83, "relaxed_force_constant_N_per_m": 238, "ligand's_intrinsic_charge_e": -0.37}, {"ligand": "Cl", "count": 1, "distances_Å": {"Al–Cl": 2.114}, "bond_order": 0.94, "relaxed_force_constant_N_per_m": 235, "ligand's_intrinsic_charge_e": -0.39}], "angles_degrees": {"C–Al–C": [128], "C–Al–Cl": [116]}, "centre's_charge_e": {"intrinsic": 1.14, "Bader": 2.31}, "dipole_moment_D": 2.12, "highest_filled_level_eV": -7.92, "orbital_gap_eV": 7.22, "zero_point_energy_kJ_per_mol": 189.9, "entropy_at_298_K_J_per_mol_K": 350, "strongest_harmonic_infrared_bands_[cm⁻¹,km/mol]": [[454, 36], [693, 64], [722, 99], [748, 165], [1220, 48]], "atoms_Å": "Al 0.000 0.000 0.000; C -1.931 0.052 -0.186; H -2.400 -0.671 0.487; H -2.225 -0.234 -1.200; H -2.353 1.036 0.026; C 1.180 1.457 0.505; H 0.649 2.398 0.658; H 1.944 1.617 -0.261; H 1.714 1.215 1.428; Cl 0.928 -1.859 -0.391"}}, {"species": "NH3", "name": "ammonia", "formula": "H3N", "smiles": "N", "spin": "singlet"}, {"species": "AlMe2(NH2)", "name": "amidodimethylaluminium", "formula": "C2H8AlN", "spin": "singlet", "starts_relaxed": {"by the learned potential": 24, "by DFT, until clearly higher": 1}, "in_PBE0-D3(BJ)": {"bonds_to_the_centre": [{"ligand": "Me", "count": 2, "distances_Å": {"Al–C": 1.953}, "bond_order": 0.82, "relaxed_force_constant_N_per_m": 231, "ligand's_intrinsic_charge_e": -0.39}, {"ligand": "NH2", "count": 1, "distances_Å": {"Al–N": 1.774}, "bond_order": 0.97, "relaxed_force_constant_N_per_m": 379, "ligand's_intrinsic_charge_e": -0.4}], "angles_degrees": {"C–Al–C": [123], "C–Al–N": [118]}, "centre's_charge_e": {"intrinsic": 1.19, "Bader": 2.34}, "dipole_moment_D": 0.49, "highest_filled_level_eV": -7.24, "orbital_gap_eV": 6.79, "zero_point_energy_kJ_per_mol": 253.9, "entropy_at_298_K_J_per_mol_K": 344, "strongest_harmonic_infrared_bands_[cm⁻¹,km/mol]": [[419, 156], [757, 184], [838, 182], [1221, 59], [1567, 54]], "atoms_Å": "Al 0.000 0.000 0.000; C -0.128 -1.938 0.197; H -0.367 -2.213 1.229; H -0.928 -2.350 -0.425; H 0.798 -2.453 -0.071; C -1.532 1.200 0.164; H -1.250 2.255 0.125; H -2.255 1.025 -0.638; H -2.068 1.035 1.103; N 1.590 0.707 -0.344; H 2.445 0.187 -0.453; H 1.775 1.691 -0.452"}}, {"species": "HCl", "name": "hydrogen chloride", "formula": "HCl", "smiles": "Cl", "spin": "singlet"}], "run_times": ["search over shapes, conformers and spins, with the learned potential OrbMol-v2, 4 runs (2 to 12 atoms): 9 to 128 s each on 4 vCPUs (AMD EPYC).", "PBE0-D3(BJ) relaxations and vibrations, in the DFT code, 4 runs (2 to 12 atoms): 4 to 25 s each on 4 vCPUs (AMD EPYC).", "single points in four functionals, with PBE0's charges and bond orders, in the DFT code, 4 runs (2 to 12 atoms): 8 to 47 s each on 4 vCPUs (AMD EPYC).", "CCSD(T) in a triple-zeta basis, and MP2 in a quadruple-zeta one, in the DFT code, 2 runs (10 to 12 atoms): 15 to 18 s each on 8 vCPUs (AMD EPYC).", "CCSD(T) in a triple-zeta basis, and MP2 in a quadruple-zeta one, in the DFT code, 2 runs (2 to 4 atoms): 3 s each on 4 vCPUs (AMD EPYC).", "search for the saddle point, with the learned potential OrbMol-v2 (14 atoms): 525 s on 4 vCPUs (AMD EPYC)."]}